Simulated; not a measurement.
{"formula": "Cs3Pb2CdBr9", "space_group": "P-3m1", "property": "band gap", "method": {"name": "HSE06, without phonons or spin–orbit coupling, but for the values that name the coupling", "program": "dft", "known_error": "In our tests on ten halides of Tl or Pb, HSE06 without spin–orbit coupling missed the measured gap by 0.3 eV on average, either way."}, "notes": ["HSE06's band edges were sought on its k-mesh, at points where the ground state's bands lie at or near their edges, and where its own levels pointed to a narrower gap. So a place that symmetry doesn't fix is usually taken from those bands, and is only rough.", "The change that spin–orbit coupling makes to the gap is from HSE06 made self-consistent with it.", "In our tests on five halides of Tl or Pb, HSE06's gap with the coupling was 0.4 to 1.0 eV narrower than the measured one.", "Coordinates of k are in the reciprocal axes of the conventional cell."], "values": {"band_gap_eV": 2.84, "gap_type": "indirect", "valence_top_at": "near k = (0.3, 0, 0.07)", "conduction_bottom_at": "Γ", "least_direct_gap_eV": 3.13, "least_direct_gap_at": "Γ", "band_gap_with_spin_orbit_eV": 2.4, "least_direct_gap_with_spin_orbit_eV": 2.69}, "structure": {"cell": {"a": 8.128, "c": 9.956}, "sites": [["Cs", "1a", 0, 0, 0], ["Cs", "2d", "1/3", "2/3", 0.3372], ["Pb", "2d", "1/3", "2/3", 0.8236], ["Cd", "1b", 0, 0, 0.5], ["Br", "3e", 0.5, 0, 0], ["Br", "6i", 0.1591, 0.8409, 0.6589]], "relaxed_in": "r²SCAN+rVV10", "starting_structure": "a calculated one from the Alexandria database"}, "ground_state": {"method": "r²SCAN+rVV10", "program": "dft", "energy_above_hull_meV_per_atom": 27, "band_gap_eV": 2.48, "band_gap_with_spin_orbit_eV": 2.07, "magnetic_order": "none"}, "notes_on_the_results": {"notes": ["At their nearest, the two edges' k-points lie 0.27 Å⁻¹ apart."]}, "run_times": {"this_property": ["HSE06 single point with band energies, 2 runs (15 atoms): 10 s (9 k-points, bands at 1 k-point) and 47 s (18 k-points, bands at 4 k-points) on 16 vCPUs (Intel Xeon).", "HSE06+SOC single point with band energies (15 atoms, 9 k-points, bands at 1 k-point): 56 s on 32 vCPUs (Intel Xeon).", "Together these used 45 vCPU-minutes."]}}